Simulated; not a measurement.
{"formula": "NaNi2Mo2O10H3", "space_group": "C2/m", "property": "orbital make-up of the electronic states", "method": {"name": "r²SCAN+U (U = 2.4 eV on Ni and 2.7 eV on Mo), with Löwdin's projections of the states", "program": "our DFT code", "known_error": "In our tests on eleven compounds of Cr to Ni, VASP's U, which acts on other orbitals than our DFT code's, gave the d states 1 to 9 points more of the valence edge, in one made the lowest empty state another band's, and moved the d states' centre up by up to 0.4 eV and the anion's p down by up to 0.6 in the five where those were compared, while another choice of orbitals often changes a share by 10 to 60% of itself."}, "notes": ["Our DFT code projects the states on free atoms' orbitals, made orthogonal by Löwdin's method, and our own script averages over energy, so counts and shares are approximate.", "A shell's centre is the mean energy of the middle 80% of its filled states, over all its element's atoms, and its marks are the means around their 10% and 90% points. Its count includes its share of the bonds, so a formally empty shell has one too.", "What a shell has below the lowest energy that is counted, as in the 2s bands of N, O and F, is left out, so its count can be short.", "Energies are from the valence-band top, and states are counted down to −12 eV. A shell may have gaps between its marks, so its centre is a mean and needn't be a level. Weight in a distant band can pull a mark far out, and the centre too.", "The U lowers the filled states of the shell that it acts on and raises the empty ones, so these figures depend on its size.", "The shares of the highest filled and the lowest empty state are means over any states that are degenerate with them. Those within 0.3 eV can differ, since a flatter band nearby can outweigh that state.", "The rest of the states lies in shells that aren't named, such as most elements' outer s, or in no orbital, as between the atoms. Most metals' empty p shells aren't projected on, so their neighbours' counts and shares take in part of that weight.", "The remaining notes are on the crystal's structure and ground state.", "In our tests on oxides of divalent Mn or Ni, the gap in r²SCAN with a U was mostly too narrow, by up to 1.8 eV.", "r²SCAN+U can choose the wrong magnetic order, or give one to a crystal that really has none."], "structure": {"cell": {"a": 9.269, "b": 6.257, "c": 7.585, "beta": 115.86}, "sites": [["Na", "2a", 0, 0, 0], ["Ni", "4f", 0.25, 0.25, 0.5], ["Mo", "4i", 0.4216, 0, 0.2169], ["O", "4i", 0.1457, 0, 0.5803], ["O", "4i", 0.2638, 0, 0.9844], ["O", "4i", 0.3324, 0, 0.3889], ["O", "8j", 0.0416, 0.271, 0.2437], ["H", "2c", 0, 0, 0.5], ["H", "4i", 0.1801, 0, 0.7219]], "relaxed_in": "r²SCAN+U (U = 2.4 eV on Ni and 2.7 eV on Mo)", "starting_structure": "a calculated one from the Materials Project"}, "values": {"filled_shells": {"Ni 3d": {"electrons_per_atom": 8.2, "centre_eV": -2.32, "lower_mark_eV": -5.1, "upper_mark_eV": -0.7}, "Mo 4d": {"electrons_per_atom": 3.4, "centre_eV": -4.26, "lower_mark_eV": -5.4, "upper_mark_eV": -2.6}, "O 2p": {"electrons_per_atom": 4.9, "centre_eV": -2.88, "lower_mark_eV": -5.6, "upper_mark_eV": -0.9}, "H 1s": {"electrons_per_atom": 0.3, "centre_eV": -6.7, "lower_mark_eV": -7.4, "upper_mark_eV": -3.8}}, "shares_within_0.3_eV_of_the_valence_band_top_percent": {"O 2p": 69, "Ni 3d": 27, "Mo 4d": 2, "the rest": 2}, "shares_within_0.3_eV_of_the_conduction_band_bottom_percent": {"Mo 4d": 46, "O 2p": 26, "Ni 3d": 22, "the rest": 7}, "shares_of_the_highest_filled_state_percent": {"O 2p": 71, "Ni 3d": 27, "Mo 4d": 1, "the rest": 1}, "shares_of_the_lowest_empty_state_percent": {"Mo 4d": 44, "Ni 3d": 29, "O 2p": 23, "the rest": 3}}, "ground_state": {"method": "r²SCAN+U", "program": "our DFT code", "energy_above_hull_meV_per_atom": 0, "magnetic_order": "antiferromagnetic"}, "run_times": {"this_property": ["Our DFT code, r²SCAN+U single point with density of states (36 atoms, 48 k-points, 504-point k-mesh for the density of states, spin-polarised): 97 s on 16 vCPUs (AMD EPYC)."]}}